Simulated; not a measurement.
{"formula": "K2PdBr6", "space_group": "Fm-3m", "property": "electric field gradients and quadrupole couplings", "method": {"name": "r²SCAN+rVV10", "program": "dft", "known_error": "In our tests on 74 crystals, 83 quadrupole couplings of various elements lay typically 10% from the measured ones, and within 25% four times in five, though small ones can be far off."}, "notes": ["The gradients are for atoms at rest. Vzz is the tensor's principal value of largest size. A coupling is the size of eQVzz/h, for the isotope's tabulated quadrupole moment Q (Stone, IAEA, INDC(NDS)-0833, 2021)."], "caution": "The crystal's structure or ground state is in some doubt; see the notes after the results.", "values": {"sites": {"K": {"Vzz_1e21_V_per_m2": 0.0}, "Pd": {"Vzz_1e21_V_per_m2": 0.0}, "Br": {"Vzz_1e21_V_per_m2": 54.3, "asymmetry": 0.0, "Vzz_axis": "along ⟨100⟩ (towards a neighbouring Pd)", "isotope": "79Br", "quadrupole_coupling_size_MHz": 405, "highest_NQR_line_MHz": 203}}}, "structure": {"cell": {"a": 10.183}, "sites": [["K", "8c", 0.25, 0.25, 0.25], ["Pd", "4a", 0, 0, 0], ["Br", "24e", 0.2432, 0, 0]], "relaxed_in": "r²SCAN+rVV10", "starting_structure": "a calculated one from the Materials Project"}, "ground_state": {"method": "r²SCAN+rVV10", "program": "dft", "energy_above_hull_meV_per_atom": 0, "magnetic_order": "none"}, "notes_on_the_results": {"notes": ["Among the atoms of Br, Vzz lies along 3 different directions.", "By Löwdin's projections, Br's p orbital along the axis of Vzz holds 1.48 electrons, and the two across it 1.95 each on average. These counts move charge from anions to cations, so they compare only between sites with like neighbours, and to about 0.03 electron. In our tests such counts followed large changes of a gradient, but not always those of about 10%.", "The remaining notes are on the crystal's structure and ground state.", "In r²SCAN+rVV10, a gap as narrow as this crystal's is often half the real one, or less."]}, "run_times": {"this_property": ["r²SCAN+rVV10 single point with electric field gradients (9 atoms, 5×5×5 k-mesh): 19 s on 4 vCPUs (Intel Xeon).", "r²SCAN+rVV10 single point (9 atoms, 5×5×5 k-mesh): 22 s on 4 vCPUs (Intel Xeon).", "Together these used 2.7 vCPU-minutes."]}}